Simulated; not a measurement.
{"formula": "Fe5Ir3", "space_group": "Cmmm", "property": "orbital make-up of the electronic states", "method": {"name": "r²SCAN, with Löwdin's projections of the states", "program": "our DFT code", "known_error": "In our tests on 61 crystals, our DFT code and VASP agreed within 0.05 eV on a centre and 1 point on a share nine times in ten, but another choice of orbitals often changes a share by 10 to 60% of itself, and typically moves a centre by 0.1 eV, or by 0.3 for an early metal's d and 0.7 for a metal's p."}, "notes": ["Our DFT code projects the states on free atoms' orbitals, made orthogonal by Löwdin's method, and our own script averages over energy, so counts and shares are approximate.", "A shell's centre is the mean energy of the middle 80% of its filled states, over all its element's atoms, and its marks are the means around their 10% and 90% points. Its count includes its share of the bonds, so a formally empty shell has one too.", "Energies are from the Fermi level, and states are counted down to −12 eV. A shell may have gaps between its marks, so its centre is a mean and needn't be a level. Weight in a distant band can pull a mark far out, and the centre too.", "Densities of states are of both spins, and are converged to about 5%, except beside narrow peaks and in dips. Those at the Fermi level are averaged over about 0.1 eV, so beside a steep edge they take in its tail.", "The rest of the states lies in shells that aren't named, such as most elements' outer s, or in no orbital, as between the atoms. Most metals' empty p shells aren't projected on, so their neighbours' counts and shares take in part of that weight.", "These states are calculated without spin–orbit coupling, which would split Ir 5d.", "The remaining notes are on the crystal's structure and ground state.", "r²SCAN puts the magnetic metals Cr, Fe and Co too low in energy beside many of their compounds, so one that has been made can seem unstable, most of all where that element is among its competing phases.", "The magnetic orders were compared without spin–orbit coupling, which is strong on Ir, and can change which is lowest.", "r²SCAN can give a metal moments that are too large, or that the real one lacks, and can choose the wrong order."], "caution": "The crystal's structure or ground state is in some doubt; see the notes after the results.", "structure": {"cell": {"a": 5.947, "b": 8.428, "c": 4.215}, "sites": [["Fe", "2a", 0, 0, 0], ["Fe", "4e", 0.25, 0.25, 0], ["Fe", "4h", 0.2424, 0, 0.5], ["Ir", "2b", 0.5, 0, 0], ["Ir", "4j", 0, 0.251, 0.5]], "relaxed_in": "r²SCAN", "starting_structure": "a calculated one from the Alexandria database"}, "values": {"filled_shells": {"Fe 3d": {"electrons_per_atom": 6.5, "centre_eV": -3.45, "lower_mark_eV": -5.7, "upper_mark_eV": -1.2}, "Ir 5d": {"electrons_per_atom": 8.1, "centre_eV": -3.49, "lower_mark_eV": -5.9, "upper_mark_eV": -1.2}}, "states_at_the_fermi_level_per_eV_per_atom": 0.3, "mean_states_per_eV_per_atom_in_ranges_from_the_fermi_level": {"−1.5 to 0 eV": 0.76, "−0.3 to 0 eV": 0.24, "0 to 0.3 eV": 0.59, "0 to 1.5 eV": 0.89}, "shares_at_the_fermi_level_percent": {"Fe 3d": 67, "Ir 5d": 19, "the rest": 15}, "states_at_the_fermi_level_per_eV_per_atom_of_its_element": {"Fe 3d": 0.32, "Ir 5d": 0.15}}, "ground_state": {"method": "r²SCAN", "program": "our DFT code", "energy_above_hull_meV_per_atom": 11, "magnetic_order": "ferromagnetic"}, "notes_on_the_results": {"notes": ["Within 1.5 eV of the Fermi level the density of states, per eV and atom and averaged over about 0.1 eV, is highest (1.39) at −0.90 eV. Within 1.5 eV of the Fermi level it is lowest (0.23) at −0.15 eV.", "The remaining notes are on the crystal's structure and ground state.", "The crystal's relaxation moved far from the starting structure."]}, "run_times": {"this_property": ["Our DFT code, r²SCAN single point with density of states (8 atoms, 441 k-points, 3,136-point k-mesh for the density of states, spin-polarised): 50 s on 16 vCPUs (AMD EPYC)."]}}